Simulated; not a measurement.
{"formula": "Rb2AcNpO6", "space_group": "Fm-3m", "property": "band gap", "method": {"name": "HSE06, without phonons or spin–orbit coupling, but for the values that name the coupling", "program": "dft", "known_error": "In our three tests on gaps that end in an empty f level, HSE06 without spin–orbit coupling lay 0 to 1.1 eV above the measured optical gap."}, "notes": ["The change that spin–orbit coupling makes to the gap is from HSE06 made self-consistent with it."], "values": {"band_gap_eV": 3.01, "gap_type": "direct", "valence_top_at": "Γ", "conduction_bottom_at": "Γ", "least_direct_gap_eV": 3.01, "band_gap_with_spin_orbit_eV": 2.44, "gap_type_with_spin_orbit": "indirect", "least_direct_gap_with_spin_orbit_eV": 2.48}, "structure": {"cell": {"a": 8.987}, "sites": [["Rb", "8c", 0.25, 0.25, 0.25], ["Ac", "4a", 0, 0, 0], ["Np", "4b", 0.5, 0.5, 0.5], ["O", "24e", 0.2752, 0, 0]], "relaxed_in": "r²SCAN", "starting_structure": "a calculated one from the Alexandria database"}, "ground_state": {"method": "r²SCAN", "program": "dft", "energy_above_hull_meV_per_atom": 14, "band_gap_eV": 1.27, "band_gap_with_spin_orbit_eV": 0.79, "magnetic_order": "none"}, "run_times": {"this_property": ["HSE06 single point with band energies, 2 runs (10 atoms): 32 s (3×3×3 k-mesh, bands at 1 k-point) and 3.1 min (5×5×5 k-mesh, bands at 3 k-points) on 16 vCPUs (Intel Xeon).", "HSE06+SOC single point with band energies (10 atoms, 3×3×3 k-mesh, bands at 1 k-point): 3.0 min on 32 vCPUs (Intel Xeon).", "Together these used 2.5 vCPU-hours."]}}